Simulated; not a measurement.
{"formula": "Mg2HgZnS4", "space_group": "I-42m", "property": "surface energy and band edges", "of": {"face": "(1 1 0)", "terminations": ["S, with 2 Mg at 0.14 Å beneath it as cut", "HgZnS2, with S at 1.87 Å beneath it as cut"]}, "method": {"name": "r²SCAN on a slab, with HSE06 for the band edges that are marked so", "program": "dft", "known_error": "In our tests on ten faces, ionisation energies were on average 0.4 eV off in HSE06 and 0.8 in r²SCAN, and up to 1.1 and 1.7 too low (MgO), and seven faces' affinities 0.3 and 0.4 eV off on average, and up to 0.9 and 1.2; the surface energy is untested."}, "notes": ["Those differ slightly, which adds to the error of any difference between the runs, and can by itself fail a check.", "The cut breaks 4.5 Mg–S (2.45 Å), 2.2 Hg–S (2.57 Å) and 2.2 Zn–S (2.34 Å) bonds per nm², for the two new faces together.", "The slab's two sides differ, so its energy and stress are their means, and any pair of numbers is in the order of the terminations.", "The slab is bare and stoichiometric. A learned potential (PET-OMat) chose its cut and starting positions, from which r²SCAN relaxed it, with its middle held. A reconstruction may have been missed.", "The values leave out spin–orbit coupling.", "The remaining notes are on the crystal's structure and ground state.", "The gap in r²SCAN is typically 20 to 30% too narrow, by our tests."], "values": {"mean_surface_energy_J_per_m2": 0.52, "ionisation_energy_eV": [6.18, 6.7], "electron_affinity_eV": [4.0, 4.52], "ionisation_energy_hse06_eV": [6.6, 7.09], "electron_affinity_hse06_eV": [3.81, 4.3], "mean_tensile_surface_stress_averaged_over_directions_N_per_m": 0.1, "outer_atoms_move_out_from_slab_middle_A": [{"S": 0.15}, {"Zn": -0.52, "S": 0.1, "Hg": -0.38}]}, "structure": {"cell": {"a": 5.691, "c": 11.155}, "sites": [["Mg", "4d", 0, 0.5, 0.25], ["Hg", "2a", 0, 0, 0], ["Zn", "2b", 0, 0, 0.5], ["S", "8i", 0.2326, 0.2326, 0.374]], "relaxed_in": "r²SCAN", "starting_structure": "a calculated one from the Alexandria database", "slab": {"atoms": 40, "thickness_A": 20.1, "surface_cell": {"a": 6.88, "b": 6.88, "gamma": 108.4}}}, "ground_state": {"method": "r²SCAN", "program": "dft", "energy_above_hull_meV_per_atom": 29, "magnetic_order": "none"}, "run_times": {"this_property": ["The learned potential PET-OMat, first guess at the structure, which DFT may not use (8 atoms): 10 s on 4 vCPUs (AMD EPYC).", "The learned potential PET-OMat, screening and relaxations of candidate slabs, 3 runs (at most 128 atoms): from 66 s (1 face) to 6.0 min (13 faces) on 16 vCPUs, summing to 8.4 min.", "r²SCAN relaxation in a fixed cell (48 atoms, 6 k-points, cell with vacuum, 5 steps): 71 s on 4 vCPUs (AMD EPYC 9R45).", "r²SCAN relaxation in a fixed cell, 3 runs (cell with vacuum): from 33 s (40 atoms, 9 k-points, 5 steps) to 56 s (72 atoms, 6 k-points, 5 steps) on 16 vCPUs (Intel Xeon), summing to 2.2 min.", "r²SCAN single point, 4 runs (cell with vacuum): from 25 s (24 atoms, 4 k-points) to 90 s (48 atoms, 8 k-points) on 4 vCPUs (Intel Xeon), summing to 3.8 min.", "r²SCAN single point, 7 runs: from 10 s (40 atoms, 9 k-points, cell with vacuum) to 2.5 min (64 atoms, 49 k-points, cell with vacuum) on 16 vCPUs, summing to 7.7 min.", "r²SCAN single point, 4 runs: from 4 s (8 atoms, 54 k-points) to 31 s (24 atoms, 9 k-points, cell with vacuum) on 4 vCPUs, summing to 63 s.", "r²SCAN single point with band energies, 3 runs (cell with vacuum): from 47 s (40 atoms, 9 k-points, bands at 13 k-points) to 2.3 min (64 atoms, 9 k-points, bands at 16 k-points) on 16 vCPUs, summing to 4.8 min.", "r²SCAN single point with band energies (8 atoms, 75 k-points, bands at 1 k-point): 7 s on 4 vCPUs (Intel Xeon).", "HSE06 single point, 4 runs: from 15 s (8 atoms, 75 k-points) to 92 s (48 atoms, 3 k-points, cell with vacuum) on 16 vCPUs, summing to 3.4 min.", "r²SCAN relaxation in a fixed cell (24 atoms, 9 k-points, cell with vacuum, 4 steps): 28 s on 4 vCPUs (AMD EPYC 9R45).", "r²SCAN relaxation in a fixed cell (48 atoms, 4 k-points, cell with vacuum, 4 steps): 9.3 min on 4 vCPUs (Intel Xeon Platinum 8488C).", "r²SCAN single point (48 atoms, 9 k-points, cell with vacuum): 3.0 min on 4 vCPUs (Intel Xeon 6975P-C).", "Together these used 8.4 vCPU-hours.", "These runs were for 3 cuts of its faces together."]}}